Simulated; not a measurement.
{"formula": "Na3Li3Mn2(CO3)2(PO4)2", "space_group": "P1", "property": "magnetic ground state among collinear orders", "method": {"name": "r²SCAN+U (U = 1.7 eV on Mn)", "program": "dft", "known_error": "On oxides and halides with a U in our tests, it told rightly whether a magnet has a net moment or is an antiferromagnet in 158 of 184, missed measured ordered moments by 0.3 μB on average, and gave an order to 10 of 11 that really have none. Its competing phases and elements may have used any of our builds. Put on one zero, their energies agreed within 0.13 meV per atom in nine of ten, but about one magnetic run in fifty ended in another state."}, "notes": ["The moments are spins alone, and a site's is that within a sphere whose radius is about 0.4 of its atom's shortest bond.", "A label such as Mn1 counts that element's sites, in the structure's order.", "In our tests on oxides of divalent Mn or Ni, the gap in r²SCAN with a U was mostly too narrow, by up to 1.8 eV."], "caution": "Some of these results are doubtful; see the notes after them.", "values": {"magnetic_order": "antiferromagnetic", "kind_of_order_is_decided_in_this_method": true, "net_moment_μB_per_formula_unit": 0.0, "site_moments_μB": {"Mn1": [4.18, -4.18], "Mn2": [4.2, -4.2]}, "list_of_orders": [{"order": "the ground state's order (spins opposed in all of the Mn1–Mn2 pairs at 4.77 Å, none at 4.81 Å, none at 4.87 Å and all at 7.19 Å)", "energy_meV_per_magnetic_atom": -2.7}, {"order": "spins opposed in all of the Mn1–Mn2 pairs at 4.77 Å, none at 4.81 Å, none at 4.87 Å and none at 7.19 Å", "energy_meV_per_magnetic_atom": -2.7}, {"order": "spins opposed in none of the Mn1–Mn2 pairs at 4.77 Å, all at 4.81 Å, all at 4.87 Å and none at 7.19 Å", "energy_meV_per_magnetic_atom": -2.4}, {"order": "spins opposed in none of the Mn1–Mn2 pairs at 4.77 Å, all at 4.81 Å, all at 4.87 Å and all at 7.19 Å", "energy_meV_per_magnetic_atom": -2.4}, {"order": "parallel spins", "energy_meV_per_magnetic_atom": 0}]}, "structure": {"cell": {"a": 5.031, "b": 6.685, "c": 8.699, "alpha": 88.9, "beta": 86.42, "gamma": 89.24}, "sites": [["Na", "1a", 0, 0, 0], ["Na", "1a", 0.0018, 0.5094, 0.0073], ["Na", "1a", 0.5364, 0.507, 0.5041], ["Li", "1a", 0.0414, 0.2326, 0.3575], ["Li", "1a", 0.4696, 0.7683, 0.1497], ["Li", "1a", 0.5325, 0.0321, 0.5209], ["Mn", "1a", 0.0524, 0.7711, 0.6082], ["Mn", "1a", 0.4935, 0.2546, 0.8937], ["C", "1a", 0.5546, 0.2438, 0.2111], ["C", "1a", 0.947, 0.7712, 0.3047], ["P", "1a", 0.5496, 0.7584, 0.8455], ["P", "1a", 0.9981, 0.2593, 0.6576], ["O", "1a", 0.0577, 0.4516, 0.5619], ["O", "1a", 0.1001, 0.2648, 0.8202], ["O", "1a", 0.1287, 0.0886, 0.5606], ["O", "1a", 0.1993, 0.7625, 0.3187], ["O", "1a", 0.3047, 0.2476, 0.1891], ["O", "1a", 0.4416, 0.7651, 0.6843], ["O", "1a", 0.4505, 0.9365, 0.9458], ["O", "1a", 0.4613, 0.5708, 0.9406], ["O", "1a", 0.6425, 0.2355, 0.347], ["O", "1a", 0.6921, 0.2278, 0.6748], ["O", "1a", 0.7247, 0.2493, 0.0934], ["O", "1a", 0.7875, 0.7958, 0.426], ["O", "1a", 0.8571, 0.762, 0.8263], ["O", "1a", 0.8482, 0.7549, 0.1731]], "relaxed_in": "r²SCAN+U (U = 1.7 eV on Mn)", "starting_structure": "a calculated one from the Materials Project"}, "ground_state": {"method": "r²SCAN+U", "program": "dft", "energy_above_hull_meV_per_atom": 30}, "notes_on_the_results": {"notes": ["By their coarse meshes of k-points, the list's energies can be several meV off.", "Spins are opposed in all of the Mn1–Mn2 pairs at 4.77 Å and in none at 4.81 Å. The spins form alternating (110) layers, 4.0 Å apart.", "This is the lowest state found from 16 collinear starts. The list's distances and energies, per Mn, are from rougher runs with fewer k-points, on the structure relaxed from parallel spins. With the full k-points, and relaxed only where that promised a gain, this state lies 2.7 meV per Mn below parallel spins. Relaxing this order promised next to no gain, so its structure is the one to which the parallel start relaxed. The list leaves out further states, from −1.7 up."]}}